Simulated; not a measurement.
{"material": "amorphous Si₀.₉Pr₀.₁O₁.₉₅ on GaN", "family": "amorphous insulators on GaN and silicon carbide", "design": {"channel": "GaN", "host": "Si", "guest": "Pr", "share": 0.1, "nitrogen": 0}, "what": "one periodic stack of amorphous Si₀.₉Pr₀.₁O₁.₉₅ and GaN(0001), with two interfaces", "formula": "Ga120Pr4H18N120O87Si36", "method": "Quenched from the melt with the learned potential PET-MAD, and partly relaxed in r²SCAN (our DFT code) with the channel's inner planes held. The barriers use this stack's line-up, HSE06 edges for the channel, and dielectric-dependent PBE0 edges for the vibrating glass. The channel is two mirrored halves, whose backs are capped with hydrogen and face each other across a gap.", "check_against_measurements": {"summary": "Barriers for holes were compared with 18 photoemission values from three groups, mostly of simple oxides on GaN. A change of insulator within one group's values was 0.63 eV off, against 1.03 eV for predicting no change, but among the metal oxides alone it was hardly better than predicting no change. Barriers for electrons failed the same check (1.6 eV off, no better than no change), and oxynitrides, the interface's own dipole and the other properties are unchecked.", "properties": {"barrier for holes": {"bar": "missed, with an error in a change of 0.63 eV, where 0.5 was allowed and predicting no change gives 1.03", "least_change_taken_as_resolved": "0.65 eV"}}, "failed": {"barrier for electrons": "an error in a change of 1.63 eV, against a bar of 0.50 and 1.60 for predicting no change"}}, "known_limit": "Against 12 measured cases on GaN and SiC, ten of this method's conduction edges were within about 0.8 eV, as often high as low. MgO's was about 3 eV too low, and that of an oxide of Al and Ti 1.5 eV too high. So a change in the barrier for electrons between insulators was no better than predicting none. Where our DFT code holds a lanthanide's 4f shell in the core, it uses pslibrary's PAW files with an added f projector. That projector was set by agreement with VASP, so a repeat in VASP isn't wholly independent.", "caveats": ["The learned potential treated Pr as La. DFT has Pr with its 4f shell in the core, so the edges leave out any 4f levels.", "By our own rule, a cell is partly crystallised if its cations' strongest Bragg peak is over half a perfect crystal's. Glassy ones have 0.15 to 0.4 of it, and some lie between.", "The hybrid's gaps of these glasses can miss those of real films by about 2 eV either way. Silica's is 9.9 eV against a measured 8.9 (Afanas'ev and Stesmans, 2000), and MgO's barriers on GaN are 2.3 eV for holes and 0.1 for electrons, against a measured 1.2 and 2.8 (Supardan and colleagues, 2019)."], "against_photoemission": "This very pair wasn't compared. In the check's SiO₂ on GaN, the barrier for holes is within 0.1 eV of the median of 2 series of measurements (whose values span 1.2 eV). This design may miss by another amount.", "quench_ps": 13.8, "partly_crystallised": false, "strongest_bragg_peak_of_the_cations": 0.235, "barriers_ev": {"electrons": 2.898, "holes": 2.819}, "r2scan_gap_at_one_k_point_ev": 2.342, "largest_force_left_ev_angstrom": 0.047, "structure_from_learned_potential": {"lattice_angstrom": [[9.567, 5.524, 0.0], [-9.567, 5.524, 0.0], [0.0, 0.0, 46.775]], "sites_fractional": [["Ga", 0.0024, 0.4942, 0.6021], ["Ga", 0.1819, 0.8378, 0.6013], ["Ga", 0.0002, 0.994, 0.5964], ["Ga", 0.1668, 0.3314, 0.6015], ["Ga", 0.3352, 0.6633, 0.5988], ["Ga", 0.3335, 0.1634, 0.6005], ["Ga", 0.5013, 0.5046, 0.5986], ["Ga", 0.6691, 0.8498, 0.5989], ["Ga", 0.5192, 0.9978, 0.5991], ["Ga", 0.6675, 0.3405, 0.5965], ["Ga", 0.8508, 0.6757, 0.6039], ["Ga", 0.8213, 0.1478, 0.6], ["N", 0.1661, 0.6627, 0.5879], ["N", 0.348, 0.0043, 0.5864], ["N", 0.1689, 0.1663, 0.587], ["N", 0.3331, 0.4949, 0.5853], ["N", 0.493, 0.8233, 0.5832], ["N", 0.4984, 0.3364, 0.5867], ["N", 0.675, 0.6737, 0.5907], ["N", 0.8405, 0.999, 0.5824], ["N", 0.6701, 0.1777, 0.5852], ["N", 0.8385, 0.504, 0.5878], ["N", 0.0128, 0.8319, 0.5861], ["N", 0.9967, 0.326, 0.5871], ["Ga", 0.1665, 0.6663, 0.5453], ["Ga", 0.3355, 0.0003, 0.5449], ["Ga", 0.1669, 0.1675, 0.5448], ["Ga", 0.3325, 0.4991, 0.544], ["Ga", 0.4989, 0.8323, 0.5431], ["Ga", 0.4987, 0.333, 0.5441], ["Ga", 0.6691, 0.669, 0.5457], ["Ga", 0.8339, 0.0007, 0.5427], ["Ga", 0.6671, 0.1673, 0.5439], ["Ga", 0.8356, 0.5014, 0.545], ["Ga", 0.0018, 0.8324, 0.5446], ["Ga", 0.9994, 0.3319, 0.5454], ["N", 0.0, 0.5, 0.5306], ["N", 0.1667, 0.8333, 0.5306], ["N", 0.0, 0.0, 0.5306], ["N", 0.1667, 0.3333, 0.5306], ["N", 0.3333, 0.6667, 0.5306], ["N", 0.3333, 0.1667, 0.5306], ["N", 0.5, 0.5, 0.5306], ["N", 0.6667, 0.8333, 0.5306], ["N", 0.5, 0.0, 0.5306], ["N", 0.6667, 0.3333, 0.5306], ["N", 0.8333, 0.6667, 0.5306], ["N", 0.8333, 0.1667, 0.5306], ["Ga", 0.0, 0.5, 0.4888], ["Ga", 0.1667, 0.8333, 0.4888], ["Ga", 0.0, 0.0, 0.4888], ["Ga", 0.1667, 0.3333, 0.4888], ["Ga", 0.3333, 0.6667, 0.4888], ["Ga", 0.3333, 0.1667, 0.4888], ["Ga", 0.5, 0.5, 0.4888], ["Ga", 0.6667, 0.8333, 0.4888], ["Ga", 0.5, 0.0, 0.4888], ["Ga", 0.6667, 0.3333, 0.4888], ["Ga", 0.8333, 0.6667, 0.4888], ["Ga", 0.8333, 0.1667, 0.4888], ["N", 0.1667, 0.6667, 0.4751], ["N", 0.3333, 1.0, 0.4751], ["N", 0.1667, 0.1667, 0.4751], ["N", 0.3333, 0.5, 0.4751], ["N", 0.5, 0.8333, 0.4751], ["N", 0.5, 0.3333, 0.4751], ["N", 0.6667, 0.6667, 0.4751], ["N", 0.8333, 1.0, 0.4751], ["N", 0.6667, 0.1667, 0.4751], ["N", 0.8333, 0.5, 0.4751], ["N", 0.0, 0.8333, 0.4751], ["N", 1.0, 0.3333, 0.4751], ["Ga", 0.1667, 0.6667, 0.4333], ["Ga", 0.3333, 1.0, 0.4333], ["Ga", 0.1667, 0.1667, 0.4333], ["Ga", 0.3333, 0.5, 0.4333], ["Ga", 0.5, 0.8333, 0.4333], ["Ga", 0.5, 0.3333, 0.4333], ["Ga", 0.6667, 0.6667, 0.4333], ["Ga", 0.8333, 1.0, 0.4333], ["Ga", 0.6667, 0.1667, 0.4333], ["Ga", 0.8333, 0.5, 0.4333], ["Ga", 0.0, 0.8333, 0.4333], ["Ga", 1.0, 0.3333, 0.4333], ["N", 0.0, 0.5, 0.4196], ["N", 0.1667, 0.8333, 0.4196], ["N", 0.0, 0.0, 0.4196], ["N", 0.1667, 0.3333, 0.4196], ["N", 0.3333, 0.6667, 0.4196], ["N", 0.3333, 0.1667, 0.4196], ["N", 0.5, 0.5, 0.4196], ["N", 0.6667, 0.8333, 0.4196], ["N", 0.5, 0.0, 0.4196], ["N", 0.6667, 0.3333, 0.4196], ["N", 0.8333, 0.6667, 0.4196], ["N", 0.8333, 0.1667, 0.4196], ["Ga", 0.0, 0.5, 0.3777], ["Ga", 0.1667, 0.8333, 0.3777], ["Ga", 0.0, 0.0, 0.3777], ["Ga", 0.1667, 0.3333, 0.3777], ["Ga", 0.3333, 0.6667, 0.3777], ["Ga", 0.3333, 0.1667, 0.3777], ["Ga", 0.5, 0.5, 0.3777], ["Ga", 0.6667, 0.8333, 0.3777], ["Ga", 0.5, 0.0, 0.3777], ["Ga", 0.6667, 0.3333, 0.3777], ["Ga", 0.8333, 0.6667, 0.3777], ["Ga", 0.8333, 0.1667, 0.3777], ["N", 0.1667, 0.6667, 0.3641], ["N", 0.3333, 1.0, 0.3641], ["N", 0.1667, 0.1667, 0.3641], ["N", 0.3333, 0.5, 0.3641], ["N", 0.5, 0.8333, 0.3641], ["N", 0.5, 0.3333, 0.3641], ["N", 0.6667, 0.6667, 0.3641], ["N", 0.8333, 1.0, 0.3641], ["N", 0.6667, 0.1667, 0.3641], ["N", 0.8333, 0.5, 0.3641], ["N", 0.0, 0.8333, 0.3641], ["N", 1.0, 0.3333, 0.3641], ["H", 0.3333, 1.0, 0.3422], ["H", 0.1667, 0.1667, 0.3422], ["H", 0.3333, 0.5, 0.3422], ["H", 0.5, 0.8333, 0.3422], ["H", 0.6667, 0.6667, 0.3422], ["H", 0.6667, 0.1667, 0.3422], ["H", 0.8333, 0.5, 0.3422], ["H", 0.0, 0.8333, 0.3422], ["H", 1.0, 0.3333, 0.3422], ["Ga", 0.9997, 0.4957, 0.0006], ["Ga", 0.1567, 0.8216, 0.9996], ["Ga", 0.9931, 0.997, 0.9981], ["Ga", 0.1647, 0.3316, 0.0], ["Ga", 0.3342, 0.6683, 0.0007], ["Ga", 0.335, 0.166, 0.9983], ["Ga", 0.5005, 0.5064, 0.9986], ["Ga", 0.6659, 0.8346, 0.0039], ["Ga", 0.5004, 0.0016, 0.9995], ["Ga", 0.6714, 0.3408, 0.9996], ["Ga", 0.8303, 0.6646, 0.9985], ["Ga", 0.833, 0.1679, 0.0026], ["N", 0.1661, 0.6616, 0.0143], ["N", 0.3271, 0.9935, 0.0122], ["N", 0.166, 0.1622, 0.0117], ["N", 0.3311, 0.4983, 0.0136], ["N", 0.5001, 0.8381, 0.015], ["N", 0.5017, 0.3379, 0.0123], ["N", 0.6667, 0.6679, 0.0145], ["N", 0.8323, 0.0015, 0.0151], ["N", 0.6673, 0.1722, 0.0137], ["N", 0.8354, 0.5021, 0.0137], ["N", 0.9949, 0.8326, 0.0128], ["N", 0.0, 0.3297, 0.0158], ["Ga", 0.1667, 0.6658, 0.0556], ["Ga", 0.332, 0.9987, 0.0546], ["Ga", 0.1665, 0.1658, 0.0543], ["Ga", 0.3331, 0.4996, 0.0552], ["Ga", 0.4996, 0.8342, 0.0561], ["Ga", 0.5004, 0.3344, 0.0547], ["Ga", 0.6667, 0.6659, 0.0556], ["Ga", 0.8341, 0.0005, 0.0562], ["Ga", 0.6668, 0.1677, 0.0555], ["Ga", 0.8337, 0.5004, 0.0553], ["Ga", 0.9988, 0.8332, 0.0547], ["Ga", 0.0005, 0.3332, 0.0563], ["N", 0.0, 0.5, 0.0692], ["N", 0.1667, 0.8333, 0.0692], ["N", 0.0, 0.0, 0.0692], ["N", 0.1667, 0.3333, 0.0692], ["N", 0.3333, 0.6667, 0.0692], ["N", 0.3333, 0.1667, 0.0692], ["N", 0.5, 0.5, 0.0692], ["N", 0.6667, 0.8333, 0.0692], ["N", 0.5, 0.0, 0.0692], ["N", 0.6667, 0.3333, 0.0692], ["N", 0.8333, 0.6667, 0.0692], ["N", 0.8333, 0.1667, 0.0692], ["Ga", 0.0, 0.5, 0.111], ["Ga", 0.1667, 0.8333, 0.111], ["Ga", 0.0, 0.0, 0.111], ["Ga", 0.1667, 0.3333, 0.111], ["Ga", 0.3333, 0.6667, 0.111], ["Ga", 0.3333, 0.1667, 0.111], ["Ga", 0.5, 0.5, 0.111], ["Ga", 0.6667, 0.8333, 0.111], ["Ga", 0.5, 0.0, 0.111], ["Ga", 0.6667, 0.3333, 0.111], ["Ga", 0.8333, 0.6667, 0.111], ["Ga", 0.8333, 0.1667, 0.111], ["N", 0.1667, 0.6667, 0.1247], ["N", 0.3333, 1.0, 0.1247], ["N", 0.1667, 0.1667, 0.1247], ["N", 0.3333, 0.5, 0.1247], ["N", 0.5, 0.8333, 0.1247], ["N", 0.5, 0.3333, 0.1247], ["N", 0.6667, 0.6667, 0.1247], ["N", 0.8333, 1.0, 0.1247], ["N", 0.6667, 0.1667, 0.1247], ["N", 0.8333, 0.5, 0.1247], ["N", 0.0, 0.8333, 0.1247], ["N", 1.0, 0.3333, 0.1247], ["Ga", 0.1667, 0.6667, 0.1666], ["Ga", 0.3333, 1.0, 0.1666], ["Ga", 0.1667, 0.1667, 0.1666], ["Ga", 0.3333, 0.5, 0.1666], ["Ga", 0.5, 0.8333, 0.1666], ["Ga", 0.5, 0.3333, 0.1666], ["Ga", 0.6667, 0.6667, 0.1666], ["Ga", 0.8333, 1.0, 0.1666], ["Ga", 0.6667, 0.1667, 0.1666], ["Ga", 0.8333, 0.5, 0.1666], ["Ga", 0.0, 0.8333, 0.1666], ["Ga", 1.0, 0.3333, 0.1666], ["N", 0.0, 0.5, 0.1803], ["N", 0.1667, 0.8333, 0.1803], ["N", 0.0, 0.0, 0.1803], ["N", 0.1667, 0.3333, 0.1803], ["N", 0.3333, 0.6667, 0.1803], ["N", 0.3333, 0.1667, 0.1803], ["N", 0.5, 0.5, 0.1803], ["N", 0.6667, 0.8333, 0.1803], ["N", 0.5, 0.0, 0.1803], ["N", 0.6667, 0.3333, 0.1803], ["N", 0.8333, 0.6667, 0.1803], ["N", 0.8333, 0.1667, 0.1803], ["Ga", 0.0, 0.5, 0.2221], ["Ga", 0.1667, 0.8333, 0.2221], ["Ga", 0.0, 0.0, 0.2221], ["Ga", 0.1667, 0.3333, 0.2221], ["Ga", 0.3333, 0.6667, 0.2221], ["Ga", 0.3333, 0.1667, 0.2221], ["Ga", 0.5, 0.5, 0.2221], ["Ga", 0.6667, 0.8333, 0.2221], ["Ga", 0.5, 0.0, 0.2221], ["Ga", 0.6667, 0.3333, 0.2221], ["Ga", 0.8333, 0.6667, 0.2221], ["Ga", 0.8333, 0.1667, 0.2221], ["N", 0.1667, 0.6667, 0.2358], ["N", 0.3333, 1.0, 0.2358], ["N", 0.1667, 0.1667, 0.2358], ["N", 0.3333, 0.5, 0.2358], ["N", 0.5, 0.8333, 0.2358], ["N", 0.5, 0.3333, 0.2358], ["N", 0.6667, 0.6667, 0.2358], ["N", 0.8333, 1.0, 0.2358], ["N", 0.6667, 0.1667, 0.2358], ["N", 0.8333, 0.5, 0.2358], ["N", 0.0, 0.8333, 0.2358], ["N", 1.0, 0.3333, 0.2358], ["H", 0.3333, 1.0, 0.2576], ["H", 0.1667, 0.1667, 0.2576], ["H", 0.3333, 0.5, 0.2576], ["H", 0.5, 0.8333, 0.2576], ["H", 0.6667, 0.6667, 0.2576], ["H", 0.6667, 0.1667, 0.2576], ["H", 0.8333, 0.5, 0.2576], ["H", 0.0, 0.8333, 0.2576], ["H", 1.0, 0.3333, 0.2576], ["O", 0.0764, 0.4782, 0.7236], ["O", 0.3649, 0.915, 0.7391], ["O", 0.1673, 0.6891, 0.9155], ["O", 0.9247, 0.9296, 0.6322], ["O", 0.4903, 0.2426, 0.8168], ["O", 0.2528, 0.4507, 0.8943], ["Si", 0.0443, 0.6695, 0.783], ["O", 0.3954, 0.2707, 0.8798], ["O", 0.9501, 0.4183, 0.965], ["Si", 0.6779, 0.1404, 0.7376], ["Si", 0.0915, 0.3814, 0.8884], ["O", 0.3703, 0.7993, 0.6901], ["Si", 0.1755, 0.6756, 0.8809], ["O", 0.9477, 0.8026, 0.6906], ["O", 0.6894, 0.0801, 0.7686], ["O", 0.3451, 0.5438, 0.6872], ["Si", 0.1044, 0.8958, 0.8882], ["O", 0.7407, 0.4199, 0.7846], ["O", 0.246, 0.873, 0.6387], ["O", 0.7659, 0.9842, 0.9149], ["Si", 0.8914, 0.8173, 0.7869], ["O", 0.0311, 0.8269, 0.9182], ["O", 0.8378, 0.7943, 0.8208], ["Si", 0.4136, 0.1428, 0.887], ["O", 0.0319, 0.0653, 0.6804], ["O", 0.7043, 0.5814, 0.676], ["O", 0.8438, 0.0107, 0.8485], ["O", 0.6593, 0.4638, 0.7342], ["O", 0.0317, 0.9794, 0.8753], ["Si", 0.7082, 0.9202, 0.7014], ["O", 0.7667, 0.6095, 0.9621], ["O", 0.6009, 0.4941, 0.8392], ["O", 0.8471, 0.1484, 0.9606], ["O", 0.6644, 0.9914, 0.6211], ["O", 0.0258, 0.2095, 0.7387], ["Si", 0.1766, 0.2571, 0.8073], ["O", 0.9548, 0.179, 0.638], ["O", 0.1884, 0.1897, 0.7766], ["O", 0.1265, 0.3167, 0.9617], ["O", 0.9083, 0.6593, 0.6405], ["O", 0.7665, 0.9678, 0.6696], ["Si", 0.875, 0.6535, 0.674], ["O", 0.987, 0.3245, 0.9158], ["Si", 0.9465, 0.3103, 0.6543], ["Si", 0.5701, 0.4427, 0.6645], ["O", 0.2121, 0.3753, 0.6405], ["O", 0.5061, 0.0841, 0.6531], ["O", 0.5141, 0.1583, 0.914], ["Si", 0.9817, 0.3091, 0.7215], ["O", 0.299, 0.9962, 0.689], ["Si", 0.9817, 0.9475, 0.7052], ["O", 0.2013, 0.7041, 0.7763], ["Si", 0.4125, 0.6918, 0.7046], ["O", 0.9611, 0.5888, 0.7532], ["Si", 0.5845, 0.1971, 0.8353], ["Si", 0.0584, 0.0965, 0.7558], ["O", 0.774, 0.681, 0.7696], ["Si", 0.5146, 0.1784, 0.948], ["Si", 0.6838, 0.5078, 0.7682], ["Si", 0.7422, 0.5029, 0.9366], ["O", 0.6181, 0.0868, 0.8184], ["O", 0.6577, 0.3403, 0.9554], ["Si", 0.3461, 0.7863, 0.7594], ["O", 0.7414, 0.3256, 0.8423], ["Pr", 0.5599, 0.8975, 0.888], ["O", 0.0775, 0.729, 0.9659], ["Si", 0.9197, 0.0332, 0.655], ["O", 0.5157, 0.7096, 0.9158], ["Si", 0.5035, 0.6967, 0.9498], ["Si", 0.6061, 0.9743, 0.7948], ["Si", 0.2945, 0.8706, 0.7073], ["Si", 0.8068, 0.9843, 0.9472], ["Si", 0.0439, 0.6979, 0.9328], ["O", 0.4776, 0.4864, 0.6442], ["O", 0.0927, 0.0117, 0.7313], ["O", 0.0242, 0.4622, 0.6407], ["O", 0.8999, 0.5538, 0.9239], ["O", 0.6206, 0.3551, 0.6426], ["O", 0.6853, 0.291, 0.6915], ["O", 0.0812, 0.7548, 0.8691], ["O", 0.4555, 0.8576, 0.7849], ["O", 0.58, 0.7627, 0.7022], ["O", 0.781, 0.2487, 0.6453], ["Pr", 0.8782, 0.3326, 0.799], ["O", 0.1065, 0.1234, 0.829], ["O", 0.371, 0.6813, 0.7386], ["O", 0.3822, 0.6579, 0.6362], ["O", 0.0764, 0.3218, 0.8032], ["O", 0.5347, 0.0564, 0.9619], ["O", 0.6279, 0.7641, 0.8578], ["O", 0.9826, 0.5742, 0.8113], ["O", 0.3796, 0.1805, 0.9601], ["O", 0.0681, 0.5068, 0.8724], ["O", 0.4902, 0.341, 0.6919], ["O", 0.0366, 0.2401, 0.8691], ["Si", 0.7423, 0.857, 0.8346], ["O", 0.8352, 0.2781, 0.7368], ["Si", 0.9871, 0.3104, 0.95], ["O", 0.6793, 0.8911, 0.8062], ["Si", 0.6428, 0.2331, 0.6594], ["O", 0.2698, 0.9956, 0.8913], ["O", 0.5001, 0.1054, 0.8627], ["O", 0.3126, 0.1424, 0.6398], ["O", 0.6576, 0.8479, 0.9628], ["O", 0.3334, 0.3643, 0.8196], ["Si", 0.0197, 0.5898, 0.7212], ["Pr", 0.4724, 0.5073, 0.8843], ["Pr", 0.8284, 0.5552, 0.8541], ["O", 0.9142, 0.5554, 0.6943], ["O", 0.836, 0.9258, 0.7193], ["O", 0.3327, 0.753, 0.8704], ["O", 0.6604, 0.4948, 0.9075], ["O", 0.9305, 0.9718, 0.7749], ["O", 0.9321, 0.9675, 0.9604], ["O", 0.4996, 0.5574, 0.9611], ["Si", 0.3408, 0.5158, 0.6526], ["O", 0.035, 0.8107, 0.7864], ["O", 0.6596, 0.0275, 0.7137], ["Si", 0.3318, 0.0214, 0.6545], ["O", 0.5632, 0.1928, 0.7363], ["Si", 0.5951, 0.3246, 0.7152], ["Si", 0.0096, 0.0925, 0.8569], ["Si", 0.4918, 0.3923, 0.8149], ["O", 0.1405, 0.7461, 0.7147], ["O", 0.5328, 0.4616, 0.7831], ["O", 0.3768, 0.7109, 0.9629], ["O", 0.9601, 0.2802, 0.6875]]}, "structure_after_r2scan": {"lattice_angstrom": [[9.567, 5.524, 0.0], [-9.567, 5.524, 0.0], [0.0, 0.0, 46.775]], "sites_fractional": [["Ga", 0.001, 0.4933, 0.6022], ["Ga", 0.1799, 0.8356, 0.6012], ["Ga", 0.9958, 0.9916, 0.5972], ["Ga", 0.165, 0.33, 0.6014], ["Ga", 0.3342, 0.6626, 0.5987], ["Ga", 0.3309, 0.161, 0.6007], ["Ga", 0.4997, 0.5031, 0.5987], ["Ga", 0.6694, 0.8487, 0.5993], ["Ga", 0.5183, 0.9963, 0.5996], ["Ga", 0.6661, 0.3388, 0.5963], ["Ga", 0.8482, 0.6733, 0.604], ["Ga", 0.8204, 0.1469, 0.5999], ["N", 0.1649, 0.6614, 0.5877], ["N", 0.3467, 0.0027, 0.5866], ["N", 0.1658, 0.1635, 0.5874], ["N", 0.3321, 0.4939, 0.5853], ["N", 0.4929, 0.8226, 0.5834], ["N", 0.4964, 0.3345, 0.5868], ["N", 0.6736, 0.6721, 0.5907], ["N", 0.8389, 0.9985, 0.5822], ["N", 0.6685, 0.1758, 0.5852], ["N", 0.837, 0.5026, 0.5877], ["N", 0.0106, 0.8312, 0.5866], ["N", 0.9958, 0.3254, 0.5871], ["Ga", 0.1662, 0.6661, 0.5453], ["Ga", 0.3356, 0.0002, 0.545], ["Ga", 0.1662, 0.1669, 0.545], ["Ga", 0.3325, 0.4992, 0.544], ["Ga", 0.4989, 0.8323, 0.5432], ["Ga", 0.4983, 0.3327, 0.5441], ["Ga", 0.6689, 0.6689, 0.5457], ["Ga", 0.8339, 0.0006, 0.5425], ["Ga", 0.6669, 0.1669, 0.5438], ["Ga", 0.8355, 0.5014, 0.545], ["Ga", 0.0017, 0.8327, 0.5448], ["Ga", 0.9993, 0.3319, 0.5454], ["N", 0.0, 0.5, 0.5306], ["N", 0.1667, 0.8333, 0.5306], ["N", 0.0, 0.0, 0.5306], ["N", 0.1667, 0.3333, 0.5306], ["N", 0.3333, 0.6667, 0.5306], ["N", 0.3333, 0.1667, 0.5306], ["N", 0.5, 0.5, 0.5306], ["N", 0.6667, 0.8333, 0.5306], ["N", 0.5, 0.0, 0.5306], ["N", 0.6667, 0.3333, 0.5306], ["N", 0.8333, 0.6667, 0.5306], ["N", 0.8333, 0.1667, 0.5306], ["Ga", 0.0, 0.5, 0.4888], ["Ga", 0.1667, 0.8333, 0.4888], ["Ga", 0.0, 0.0, 0.4888], ["Ga", 0.1667, 0.3333, 0.4888], ["Ga", 0.3333, 0.6667, 0.4888], ["Ga", 0.3333, 0.1667, 0.4888], ["Ga", 0.5, 0.5, 0.4888], ["Ga", 0.6667, 0.8333, 0.4888], ["Ga", 0.5, 0.0, 0.4888], ["Ga", 0.6667, 0.3333, 0.4888], ["Ga", 0.8333, 0.6667, 0.4888], ["Ga", 0.8333, 0.1667, 0.4888], ["N", 0.1667, 0.6667, 0.4751], ["N", 0.3333, 1.0, 0.4751], ["N", 0.1667, 0.1667, 0.4751], ["N", 0.3333, 0.5, 0.4751], ["N", 0.5, 0.8333, 0.4751], ["N", 0.5, 0.3333, 0.4751], ["N", 0.6667, 0.6667, 0.4751], ["N", 0.8333, 1.0, 0.4751], ["N", 0.6667, 0.1667, 0.4751], ["N", 0.8333, 0.5, 0.4751], ["N", 0.0, 0.8333, 0.4751], ["N", 1.0, 0.3333, 0.4751], ["Ga", 0.1667, 0.6667, 0.4333], ["Ga", 0.3333, 1.0, 0.4333], ["Ga", 0.1667, 0.1667, 0.4333], ["Ga", 0.3333, 0.5, 0.4333], ["Ga", 0.5, 0.8333, 0.4333], ["Ga", 0.5, 0.3333, 0.4333], ["Ga", 0.6667, 0.6667, 0.4333], ["Ga", 0.8333, 1.0, 0.4333], ["Ga", 0.6667, 0.1667, 0.4333], ["Ga", 0.8333, 0.5, 0.4333], ["Ga", 0.0, 0.8333, 0.4333], ["Ga", 1.0, 0.3333, 0.4333], ["N", 0.0, 0.5, 0.4196], ["N", 0.1667, 0.8333, 0.4196], ["N", 0.0, 0.0, 0.4196], ["N", 0.1667, 0.3333, 0.4196], ["N", 0.3333, 0.6667, 0.4196], ["N", 0.3333, 0.1667, 0.4196], ["N", 0.5, 0.5, 0.4196], ["N", 0.6667, 0.8333, 0.4196], ["N", 0.5, 0.0, 0.4196], ["N", 0.6667, 0.3333, 0.4196], ["N", 0.8333, 0.6667, 0.4196], ["N", 0.8333, 0.1667, 0.4196], ["Ga", 0.0, 0.5, 0.3777], ["Ga", 0.1667, 0.8333, 0.3777], ["Ga", 0.0, 0.0, 0.3777], ["Ga", 0.1667, 0.3333, 0.3777], ["Ga", 0.3333, 0.6667, 0.3777], ["Ga", 0.3333, 0.1667, 0.3777], ["Ga", 0.5, 0.5, 0.3777], ["Ga", 0.6667, 0.8333, 0.3777], ["Ga", 0.5, 0.0, 0.3777], ["Ga", 0.6667, 0.3333, 0.3777], ["Ga", 0.8333, 0.6667, 0.3777], ["Ga", 0.8333, 0.1667, 0.3777], ["N", 0.1667, 0.6667, 0.3641], ["N", 0.3333, 1.0, 0.3641], ["N", 0.1667, 0.1667, 0.3641], ["N", 0.3333, 0.5, 0.3641], ["N", 0.5, 0.8333, 0.3641], ["N", 0.5, 0.3333, 0.3641], ["N", 0.6667, 0.6667, 0.3641], ["N", 0.8333, 1.0, 0.3641], ["N", 0.6667, 0.1667, 0.3641], ["N", 0.8333, 0.5, 0.3641], ["N", 0.0, 0.8333, 0.3641], ["N", 1.0, 0.3333, 0.3641], ["H", 0.3333, 1.0, 0.3422], ["H", 0.1667, 0.1667, 0.3422], ["H", 0.3333, 0.5, 0.3422], ["H", 0.5, 0.8333, 0.3422], ["H", 0.6667, 0.6667, 0.3422], ["H", 0.6667, 0.1667, 0.3422], ["H", 0.8333, 0.5, 0.3422], ["H", 0.0, 0.8333, 0.3422], ["H", 1.0, 0.3333, 0.3422], ["Ga", 0.9993, 0.4976, 0.0006], ["Ga", 0.1563, 0.8236, 0.9994], ["Ga", 0.9925, 0.9991, 0.9978], ["Ga", 0.1642, 0.3337, 0.9999], ["Ga", 0.3345, 0.6709, 0.0002], ["Ga", 0.3335, 0.1684, 0.999], ["Ga", 0.5, 0.5088, 0.9984], ["Ga", 0.6653, 0.8368, 0.0033], ["Ga", 0.5, 0.0051, 0.9997], ["Ga", 0.671, 0.3428, 0.0], ["Ga", 0.8297, 0.667, 0.9984], ["Ga", 0.8329, 0.17, 0.0024], ["N", 0.1662, 0.6636, 0.014], ["N", 0.3264, 0.9956, 0.0122], ["N", 0.1644, 0.1642, 0.0118], ["N", 0.3311, 0.5007, 0.0133], ["N", 0.5002, 0.8407, 0.0147], ["N", 0.5018, 0.3405, 0.0125], ["N", 0.6666, 0.6704, 0.0142], ["N", 0.8317, 0.0032, 0.0148], ["N", 0.6679, 0.1745, 0.0138], ["N", 0.8353, 0.5047, 0.0136], ["N", 0.9947, 0.8347, 0.0126], ["N", 0.9995, 0.3317, 0.0157], ["Ga", 0.1669, 0.6661, 0.0555], ["Ga", 0.3319, 0.9989, 0.0547], ["Ga", 0.166, 0.166, 0.0545], ["Ga", 0.333, 0.5, 0.055], ["Ga", 0.4996, 0.8345, 0.0559], ["Ga", 0.5004, 0.335, 0.0548], ["Ga", 0.6668, 0.6664, 0.0555], ["Ga", 0.8339, 0.0006, 0.0561], ["Ga", 0.6669, 0.1679, 0.0556], ["Ga", 0.8337, 0.5008, 0.0553], ["Ga", 0.9988, 0.8335, 0.0546], ["Ga", 0.0005, 0.3334, 0.0563], ["N", 0.0, 0.5, 0.0692], ["N", 0.1667, 0.8333, 0.0692], ["N", 0.0, 0.0, 0.0692], ["N", 0.1667, 0.3333, 0.0692], ["N", 0.3333, 0.6667, 0.0692], ["N", 0.3333, 0.1667, 0.0692], ["N", 0.5, 0.5, 0.0692], ["N", 0.6667, 0.8333, 0.0692], ["N", 0.5, 0.0, 0.0692], ["N", 0.6667, 0.3333, 0.0692], ["N", 0.8333, 0.6667, 0.0692], ["N", 0.8333, 0.1667, 0.0692], ["Ga", 0.0, 0.5, 0.111], ["Ga", 0.1667, 0.8333, 0.111], ["Ga", 0.0, 0.0, 0.111], ["Ga", 0.1667, 0.3333, 0.111], ["Ga", 0.3333, 0.6667, 0.111], ["Ga", 0.3333, 0.1667, 0.111], ["Ga", 0.5, 0.5, 0.111], ["Ga", 0.6667, 0.8333, 0.111], ["Ga", 0.5, 0.0, 0.111], ["Ga", 0.6667, 0.3333, 0.111], ["Ga", 0.8333, 0.6667, 0.111], ["Ga", 0.8333, 0.1667, 0.111], ["N", 0.1667, 0.6667, 0.1247], ["N", 0.3333, 1.0, 0.1247], ["N", 0.1667, 0.1667, 0.1247], ["N", 0.3333, 0.5, 0.1247], ["N", 0.5, 0.8333, 0.1247], ["N", 0.5, 0.3333, 0.1247], ["N", 0.6667, 0.6667, 0.1247], ["N", 0.8333, 1.0, 0.1247], ["N", 0.6667, 0.1667, 0.1247], ["N", 0.8333, 0.5, 0.1247], ["N", 0.0, 0.8333, 0.1247], ["N", 1.0, 0.3333, 0.1247], ["Ga", 0.1667, 0.6667, 0.1666], ["Ga", 0.3333, 1.0, 0.1666], ["Ga", 0.1667, 0.1667, 0.1666], ["Ga", 0.3333, 0.5, 0.1666], ["Ga", 0.5, 0.8333, 0.1666], ["Ga", 0.5, 0.3333, 0.1666], ["Ga", 0.6667, 0.6667, 0.1666], ["Ga", 0.8333, 1.0, 0.1666], ["Ga", 0.6667, 0.1667, 0.1666], ["Ga", 0.8333, 0.5, 0.1666], ["Ga", 0.0, 0.8333, 0.1666], ["Ga", 1.0, 0.3333, 0.1666], ["N", 0.0, 0.5, 0.1803], ["N", 0.1667, 0.8333, 0.1803], ["N", 0.0, 0.0, 0.1803], ["N", 0.1667, 0.3333, 0.1803], ["N", 0.3333, 0.6667, 0.1803], ["N", 0.3333, 0.1667, 0.1803], ["N", 0.5, 0.5, 0.1803], ["N", 0.6667, 0.8333, 0.1803], ["N", 0.5, 0.0, 0.1803], ["N", 0.6667, 0.3333, 0.1803], ["N", 0.8333, 0.6667, 0.1803], ["N", 0.8333, 0.1667, 0.1803], ["Ga", 0.0, 0.5, 0.2221], ["Ga", 0.1667, 0.8333, 0.2221], ["Ga", 0.0, 0.0, 0.2221], ["Ga", 0.1667, 0.3333, 0.2221], ["Ga", 0.3333, 0.6667, 0.2221], ["Ga", 0.3333, 0.1667, 0.2221], ["Ga", 0.5, 0.5, 0.2221], ["Ga", 0.6667, 0.8333, 0.2221], ["Ga", 0.5, 0.0, 0.2221], ["Ga", 0.6667, 0.3333, 0.2221], ["Ga", 0.8333, 0.6667, 0.2221], ["Ga", 0.8333, 0.1667, 0.2221], ["N", 0.1667, 0.6667, 0.2358], ["N", 0.3333, 1.0, 0.2358], ["N", 0.1667, 0.1667, 0.2358], ["N", 0.3333, 0.5, 0.2358], ["N", 0.5, 0.8333, 0.2358], ["N", 0.5, 0.3333, 0.2358], ["N", 0.6667, 0.6667, 0.2358], ["N", 0.8333, 1.0, 0.2358], ["N", 0.6667, 0.1667, 0.2358], ["N", 0.8333, 0.5, 0.2358], ["N", 0.0, 0.8333, 0.2358], ["N", 1.0, 0.3333, 0.2358], ["H", 0.3333, 1.0, 0.2576], ["H", 0.1667, 0.1667, 0.2576], ["H", 0.3333, 0.5, 0.2576], ["H", 0.5, 0.8333, 0.2576], ["H", 0.6667, 0.6667, 0.2576], ["H", 0.6667, 0.1667, 0.2576], ["H", 0.8333, 0.5, 0.2576], ["H", 0.0, 0.8333, 0.2576], ["H", 1.0, 0.3333, 0.2576], ["O", 0.0712, 0.4719, 0.7233], ["O", 0.3543, 0.9044, 0.7394], ["O", 0.1664, 0.6916, 0.9149], ["O", 0.9034, 0.9217, 0.632], ["O", 0.4962, 0.2357, 0.8174], ["O", 0.2515, 0.4526, 0.8925], ["Si", 0.0435, 0.6644, 0.7834], ["O", 0.3942, 0.2737, 0.8785], ["O", 0.9511, 0.4227, 0.9647], ["Si", 0.6725, 0.1377, 0.7396], ["Si", 0.0898, 0.383, 0.8877], ["O", 0.3754, 0.7982, 0.6902], ["Si", 0.1743, 0.6792, 0.8803], ["O", 0.9439, 0.7972, 0.6907], ["O", 0.6841, 0.0911, 0.7721], ["O", 0.341, 0.5388, 0.687], ["Si", 0.1006, 0.8977, 0.8878], ["O", 0.7428, 0.4075, 0.7821], ["O", 0.2406, 0.8676, 0.6387], ["O", 0.7653, 0.9885, 0.9143], ["Si", 0.8951, 0.8134, 0.7869], ["O", 0.0276, 0.8276, 0.9177], ["O", 0.8414, 0.7944, 0.8206], ["Si", 0.4095, 0.1457, 0.8874], ["O", 0.0216, 0.0572, 0.6796], ["O", 0.6987, 0.5787, 0.6761], ["O", 0.8406, 0.0091, 0.8476], ["O", 0.6563, 0.4599, 0.7338], ["O", 0.0282, 0.9822, 0.8753], ["Si", 0.7021, 0.9136, 0.7034], ["O", 0.7747, 0.6198, 0.9611], ["O", 0.6062, 0.4869, 0.8406], ["O", 0.8465, 0.1521, 0.9603], ["O", 0.664, 0.9896, 0.6215], ["O", 0.0233, 0.2047, 0.7384], ["Si", 0.1817, 0.2578, 0.8067], ["O", 0.947, 0.1748, 0.6382], ["O", 0.1903, 0.187, 0.7761], ["O", 0.1263, 0.3205, 0.9616], ["O", 0.9026, 0.6547, 0.6407], ["O", 0.7567, 0.9696, 0.6716], ["Si", 0.8692, 0.648, 0.6742], ["O", 0.9876, 0.3276, 0.9155], ["Si", 0.9411, 0.3077, 0.6543], ["Si", 0.5641, 0.4399, 0.6649], ["O", 0.2074, 0.3717, 0.6403], ["O", 0.5024, 0.0813, 0.6514], ["O", 0.5088, 0.1696, 0.9148], ["Si", 0.9769, 0.3031, 0.7215], ["O", 0.3009, 0.9923, 0.6888], ["Si", 0.9774, 0.9426, 0.705], ["O", 0.1997, 0.6944, 0.7773], ["Si", 0.4103, 0.6856, 0.7048], ["O", 0.9638, 0.5907, 0.7528], ["Si", 0.5839, 0.1854, 0.8366], ["Si", 0.0598, 0.0936, 0.7554], ["O", 0.7787, 0.675, 0.7699], ["Si", 0.5103, 0.1865, 0.9486], ["Si", 0.6878, 0.5016, 0.768], ["Si", 0.7428, 0.5083, 0.9364], ["O", 0.6005, 0.058, 0.8225], ["O", 0.655, 0.3487, 0.9554], ["Si", 0.3411, 0.777, 0.7594], ["O", 0.744, 0.3106, 0.8426], ["Pr", 0.5646, 0.8977, 0.8852], ["O", 0.0807, 0.7339, 0.9652], ["Si", 0.905, 0.0273, 0.6554], ["O", 0.5162, 0.7106, 0.9147], ["Si", 0.5048, 0.6997, 0.9488], ["Si", 0.6018, 0.9674, 0.7956], ["Si", 0.2931, 0.8643, 0.7069], ["Si", 0.8062, 0.9883, 0.9466], ["Si", 0.0437, 0.7008, 0.9324], ["O", 0.473, 0.4841, 0.6443], ["O", 0.0922, 0.0099, 0.7304], ["O", 0.0206, 0.4597, 0.6408], ["O", 0.8996, 0.5552, 0.923], ["O", 0.6142, 0.3528, 0.643], ["O", 0.6759, 0.2815, 0.6915], ["O", 0.0776, 0.7558, 0.8688], ["O", 0.4564, 0.85, 0.7838], ["O", 0.5779, 0.7539, 0.7033], ["O", 0.7768, 0.25, 0.645], ["Pr", 0.8819, 0.3303, 0.8], ["O", 0.1054, 0.1254, 0.8288], ["O", 0.3642, 0.6717, 0.7384], ["O", 0.3757, 0.6546, 0.6363], ["O", 0.0871, 0.3278, 0.8022], ["O", 0.5323, 0.0655, 0.9624], ["O", 0.6261, 0.7615, 0.8562], ["O", 0.9777, 0.5677, 0.8114], ["O", 0.3745, 0.1867, 0.9607], ["O", 0.063, 0.5089, 0.8723], ["O", 0.4846, 0.3376, 0.6922], ["O", 0.0282, 0.2404, 0.8684], ["Si", 0.7437, 0.8549, 0.8333], ["O", 0.8309, 0.2708, 0.737], ["Si", 0.9871, 0.3139, 0.9497], ["O", 0.6831, 0.888, 0.8044], ["Si", 0.637, 0.2303, 0.659], ["O", 0.2655, 0.9987, 0.8914], ["O", 0.5008, 0.1047, 0.8651], ["O", 0.3058, 0.1363, 0.6399], ["O", 0.6572, 0.8518, 0.962], ["O", 0.3392, 0.3587, 0.8196], ["Si", 0.0162, 0.5849, 0.7207], ["Pr", 0.4742, 0.5106, 0.8828], ["Pr", 0.8285, 0.5382, 0.8593], ["O", 0.9057, 0.548, 0.6945], ["O", 0.8331, 0.9196, 0.7199], ["O", 0.3305, 0.7559, 0.8696], ["O", 0.6646, 0.5015, 0.9066], ["O", 0.9336, 0.9677, 0.7746], ["O", 0.9316, 0.9722, 0.96], ["O", 0.5041, 0.5626, 0.9608], ["Si", 0.3358, 0.5126, 0.6525], ["O", 0.0393, 0.8083, 0.7868], ["O", 0.6499, 0.0133, 0.7183], ["Si", 0.3278, 0.0164, 0.6542], ["O", 0.5569, 0.1879, 0.7366], ["Si", 0.589, 0.319, 0.7154], ["Si", 0.0067, 0.0941, 0.8563], ["Si", 0.4983, 0.3863, 0.8158], ["O", 0.1381, 0.7373, 0.712], ["O", 0.5409, 0.4574, 0.7843], ["O", 0.3772, 0.7116, 0.9623], ["O", 0.9528, 0.2745, 0.6875]]}, "definitions": "The barrier for holes is the channel's valence edge less the insulator's, and that for electrons is the insulator's conduction edge less the channel's. By our own rule, the glass's valence edge passes over one filled level for every 20 anions, which in oxides usually puts it 0.2 to 0.7 eV under the highest, and with nitrogen can put it further. Its conduction edge passes over up to as many empty levels that are spread over fewer than ten atoms.", "run_times": ["r²SCAN and HSE06 on the channel's crystal in our DFT code (4 atoms): 11 s on 16 vCPUs (Intel Xeon).", "melt, quench and vibrations of the glass with PET-MAD, 6 runs (115 atoms): 2,128 to 2,393 s each on 4 vCPUs (AMD EPYC).", "r²SCAN relaxation of the glass in our DFT code, 6 runs (115 atoms): 228 to 1,319 s each on 16 vCPUs (Intel Xeon).", "levels of the glass in our DFT code, once with HSE06 and twice with dielectric-dependent PBE0, 6 runs (115 atoms): 410 to 557 s each on 16 vCPUs (Intel Xeon).", "melt and quench of the insulator on the channel with PET-MAD, 10 runs (295 atoms): 1,626 to 1,943 s each on 16 vCPUs (AMD EPYC, Intel Xeon).", "r²SCAN relaxation of the stack in our DFT code, 10 runs (385 atoms): 667 to 1,728 s each on 16 vCPUs (Intel Xeon)."]}